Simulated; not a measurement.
{"formula": "VPO4", "space_group": "P6_3mc", "property": "electric field gradients and quadrupole couplings", "method": {"name": "r²SCAN+U (U = 1 eV on V)", "program": "dft", "known_error": "In our tests on 74 crystals, none a known magnet or with a U, 83 quadrupole couplings lay typically 10% from the measured ones, but small ones can be far off, and in four salts with nearly degenerate d orbitals Fe's Mössbauer splittings were mostly 1.6 to 3 times too large."}, "notes": ["The gradients are for atoms at rest. Vzz is the tensor's principal value of largest size. A coupling is the size of eQVzz/h, for the isotope's tabulated quadrupole moment Q (Stone, IAEA, INDC(NDS)-0833, 2021). A site's number counts its element's sites in the structure's order.", "The gradients are those of the magnetic state, whose order, uneven filling of the orbitals or slight distortion can give a site a gradient or an asymmetry that the structure's symmetry forbids. Where it makes a site's atoms differ, the largest is given. An NQR line leaves out the hyperfine field of that order, which would split it.", "The remaining notes are on the crystal's structure and ground state.", "In our tests on oxides, the gap in r²SCAN with a U missed measured ones by 0.5 eV on average, and was about as often too wide as too narrow.", "r²SCAN+U can choose the wrong magnetic order, or give one to a crystal that really has none."], "caution": "Some of these results are doubtful; see the notes after them.", "structure": {"cell": {"a": 5.55, "c": 9.045}, "sites": [["V", "2b", "1/3", "2/3", 0], ["P", "2b", "1/3", "2/3", 0.3754], ["O", "2b", "1/3", "2/3", 0.2069], ["O", "6c", 0.4829, 0.5171, 0.4316]], "relaxed_in": "r²SCAN+U (U = 1 eV on V)", "starting_structure": "a calculated one from the Open Quantum Materials Database"}, "values": {"sites": {"V": {"Vzz_1e21_V_per_m2": -0.025, "asymmetry": 0.84, "Vzz_axis": "at right angles to c", "isotope": "51V", "quadrupole_coupling_size_MHz": 0.031, "highest_NQR_line_MHz": 0.006}, "P": {"Vzz_1e21_V_per_m2": 0.009, "asymmetry": 0.21}, "O1": {"Vzz_1e21_V_per_m2": 10.7, "asymmetry": 0.0, "isotope": "17O", "quadrupole_coupling_size_MHz": 6.64, "highest_NQR_line_MHz": 1.99}, "O2": {"Vzz_1e21_V_per_m2": 10.8, "asymmetry": 0.0, "isotope": "17O", "quadrupole_coupling_size_MHz": 6.65, "highest_NQR_line_MHz": 2.0}}}, "ground_state": {"method": "r²SCAN+U", "program": "dft", "energy_above_hull_meV_per_atom": 157, "magnetic_order": "antiferromagnetic"}, "notes_on_the_results": {"notes": ["By Löwdin's projections, V's d orbitals hold 3.15 electrons, and dxy + dx²−y² − (dxz + dyz)/2 − dz² is 0.00, with z along the axis of Vzz. These counts move charge from anions to cations, so they compare only between sites with like neighbours, and to about 0.03 electron. A positive imbalance makes Vzz more positive, but uneven p orbitals, which aren't counted, often outweigh it.", "Where the asymmetry is near 1, Vzz's sign and axis say little.", "The remaining notes are on the crystal's structure and ground state.", "The crystal lies 157 meV per atom above another structure of this formula, a measured one (COD 8103857) in space group Cmcm.", "The electrons with a U may settle in several states, and this is the lowest that a search found in this cell."]}, "run_times": {"this_property": ["r²SCAN+U single point with electric field gradients (24 atoms, 96 k-points, spin-polarised): 70 s on 16 vCPUs (Intel Xeon).", "r²SCAN+U single point (24 atoms, 96 k-points, spin-polarised): 1.7 min on 16 vCPUs (Intel Xeon).", "Together these used 45 vCPU-minutes."]}}